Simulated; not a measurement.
{"formula": "C6H3N2SBr", "space_group": "P-1", "property": "point defect", "of": {"defect": "O on N's site", "site": ["N", "2i", 0.3053, 0.7253, 0.9374]}, "method": {"name": "r²SCAN+rVV10 supercell at one k-point, searched from several starting structures in PBEsol, corrected for its size, and set against HSE06's band edges", "program": "VASP 6.6.1, with our DFT code for the band edges and the permittivity, and pydefect 0.10.1 for the correction"}, "notes": ["Charges from +1 to −1 were calculated, in a supercell of 104 atoms whose images lie 11.3 Å apart. There, at one mean-value k-point, away from Γ, VASP relaxed twelve defect structures with PBEsol, and then, with r²SCAN+rVV10, the best at each charge that the defect held. A relaxation stops, often at its first step in the second functional, once it is predicted to gain under 4 meV more in the first or 8 meV in the second, and that gain is counted. One that runs out of steps may have up to 50 meV left. The size correction (after Kumagai and Oba) uses a static permittivity of 2.6 to 4.1 by axis. Of two sites it is on the one that is lowest at a charge of +1, by 0.18 eV in PBEsol. Its other charges were started only there, and on another site its levels may differ.", "The remaining notes are on the crystal's structure and ground state.", "In a crystal of molecules, the gap in r²SCAN+rVV10 was typically 35 to 45% narrower than by G₀W₀ in our tests."], "caution": "Some of these results are doubtful; see the notes after them.", "structure": {"cell": {"a": 6.982, "b": 7.142, "c": 7.582, "alpha": 68.84, "beta": 76.25, "gamma": 69.36}, "sites": [["C", "2i", 0.1661, 0.0702, 0.2378], ["C", "2i", 0.1914, 0.2553, 0.0927], ["C", "2i", 0.2012, 0.8892, 0.1953], ["C", "2i", 0.2539, 0.2609, 0.9057], ["C", "2i", 0.2625, 0.8874, 0.0043], ["C", "2i", 0.2908, 0.0762, 0.8589], ["H", "2i", 0.1224, 0.0733, 0.3839], ["H", "2i", 0.1641, 0.3949, 0.1322], ["H", "2i", 0.2769, 0.4016, 0.7961], ["N", "2i", 0.3053, 0.7253, 0.9374], ["N", "2i", 0.3563, 0.0499, 0.6852], ["S", "2i", 0.378, 0.8088, 0.7125], ["Br", "2i", 0.1789, 0.6375, 0.3869]], "relaxed_in": "r²SCAN+rVV10", "starting_structure": "a measured one from the Crystallography Open Database"}, "values": {"host_band_gap_eV": 3.25, "stable_charges": [1, 0], "further_charges_may_be_stable": true, "transition_levels": [{"charges": "+1/0", "above_valence_band_eV": 1.03, "below_conduction_band_eV": 2.21}], "formation_energy_with_fermi_level_at_valence_band_top_eV": {"+1": 0.28, "0": 1.32, "-1": 5.15}, "formation_energy_with_fermi_level_in_mid_gap_eV": 1.32, "growth_for_these_energies": {"chemical_potentials_from_elements_at_0_K_eV": {"O": -2.08, "N": 0.0}, "in_equilibrium_with": ["the phases into which the crystal would decompose, in its place", "elemental C", "elemental S", "solid S₂Br₂ from the Materials Project", "solid CO₂ from the Materials Project"]}, "unpaired_electrons": {"+1": 0, "0": 1}, "capture_of_a_carrier": {"charge_before": 1, "captures": "electron", "zero_phonon_line_eV": 2.21, "relaxation_energy_eV": 0.2, "mean_phonon_energy_meV": 88, "huang_rhys_factor": null, "classical_barrier_to_nonradiative_capture_eV": 5.01, "emission_peak_if_radiative_eV": 2.01, "emission_width_at_300_K_eV": 0.32}}, "ground_state": {"method": "r²SCAN+rVV10", "program": "our DFT code", "energy_above_hull_meV_per_atom": 332, "magnetic_order": "none"}, "notes_on_the_results": {"notes": ["Aligned by the mean electrostatic potential, HSE06's valence-band top lies 0.34 eV below r²SCAN+rVV10's, and its conduction-band bottom 0.36 eV above r²SCAN+rVV10's, whose gap is 2.55 eV with the supercell's settings. Unless it is said below, a deep level stays put while those edges move, so its depth changes by that edge's shift.", "At a charge of +1, it has 1 C at 1.34 Å and 1 S at 1.70 Å, where N had 1 C at 1.34 Å and 1 S at 1.61 Å, and lies 0.3 Å off the site. At a charge of 0, with one unpaired electron and 50% of the atoms' spin on one N and one S, it has 1 C at 1.36 Å and 1 S at 1.71 Å, where N had 1 C at 1.34 Å and 1 S at 1.61 Å.", "At a charge of −1 it or the atoms near it can rearrange, but the best such structure that was found misses being stable by 0.59 eV where it comes nearest: it has 1 C at 1.30 Å, where N had 1 C at 1.34 Å and 1 S at 1.61 Å (of which 1 S is now 2.17 Å away), and lies 0.5 Å off the site, and one S atom has moved 1.1 Å away from the defect's site.", "By these energies the crystal can't form from Br₂, H₂ and N₂ at 1000 K and 1 bar (−1.08 eV for Br, −0.71 eV for H and −1.03 eV for N), so, of the growths that its competing phases allow, the one that needs the least of those gases is taken, whether or not it is the best. These energies put the crystal 327 meV per atom above its competing phases of other formulas, so it is taken as level with them, which narrows the chemical potentials' range or fixes them.", "At a charge of +1 the defect can capture an electron from the conduction-band bottom, which frees 2.21 eV. The atoms then move, by 3.1 amu^½ Å in mass-weighted distance, and give 0.20 eV to phonons, so the emission peaks at 2.01 eV. Of that relaxation, 0.02 eV is the correction for the cell's size, mostly for the ions' polarisation beyond it. The motion and its forces are only those within the cell. By the forces that set off that motion, the phonons' mean energy is 88 meV, and so the Huang–Rhys factor is 2.3. That makes the band 0.31 eV wide at half its height in the cold, and 0.32 eV at 300 K. The two states' parabolas cross 5.0 eV up, which is the classical barrier to capture without light. Any error in HSE06's gap passes into these energies. Stiff modes rule the phonons' mean energy, and far softer ones the atoms' motion, so that Huang–Rhys factor can't be trusted. In our tests in GaN, this method's emission peaks were 0.15 to 0.9 eV too low.", "At a charge of −1 the extra electrons spread widely from each of the search's usual starting structures that settled in PBEsol, whose conduction band lies too low. A DX centre isn't ruled out.", "No growth is in equilibrium with so unstable a crystal. Its own atoms' chemical potentials are on average 0.33 eV higher than those that are used, and one element's may be many times that, which would shift the formation energies, but not the levels.", "Only the nearest neighbours are listed, so longer bonds may be left out. HSE06 often makes so wide a gap too narrow, by a few tenths of an eV or, in the widest, by over 2 eV, so levels may lie further from one edge or both than is given, and one just inside the true gap may be missed. The edges' error also passes into the formation energies of charged states, and of those with a shallow or localised carrier."], "on_the_method": {"known_error": "Twenty donors' levels were 0.15 eV from measured ones on average, but the seven deeper than 0.1 eV were 0.4 off and the worst 1.4; formation energies were 0.5 eV off for Schottky and Frenkel pairs, nearly all in halides, and a like calculation of neutral oxygen vacancies was 0.8 eV off."}}, "run_times": {"this_property": ["Our DFT code, r²SCAN single point, 2 runs (26 atoms): 5 s (36 k-points) and 12 s (120 k-points) on 16 vCPUs (AMD EPYC).", "Our DFT code, r²SCAN single point with band energies, 4 runs (26 atoms): from 7 s (36 k-points, bands at 44 k-points) to 12 s (36 k-points, bands at 145 k-points) on 16 vCPUs, summing to 36 s.", "Our DFT code, HSE06 single point with band energies (26 atoms, 36 k-points, bands at 3 k-points): 2.4 min on 16 vCPUs (Intel Xeon).", "Our DFT code, r²SCAN DFPT Γ-point phonons, permittivity and Born charges with their ground state (26 atoms, 48 k-points, further k-points of its own for the field's response): 69 s on 16 vCPUs (Intel Xeon).", "pydefect, finite-size charge corrections, 12 runs: 2 to 4 s each on 4 vCPUs (AMD EPYC), summing to 31 s.", "Its runs, timed or not, include those on the perfect crystal, and any on an element, but not those behind its hull of competing phases."]}}